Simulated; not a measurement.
{"formula": "GaHf6N3", "space_group": "P2_1/m", "property": "plasma frequency and Fermi velocity", "method": {"name": "r²SCAN", "program": "The DFT code and BoltzTraP2 26.3.1", "known_error": "In our tests on 28 metals, its plasma frequencies missed the measured ones by 13% in the median and were mostly too high, most of all in the magnets Fe and FeSn, at 1.7 and 2.6 times the measured."}, "notes": ["BoltzTraP2 interpolated the bands from 496 irreducible k-points. The sums over the Fermi surface are at 300 K, without spin–orbit coupling. The plasma frequency is Drude's, unscreened. All electrons are taken to have one mean free path λ, which isn't calculated. Correlations that make electrons heavier are left out."], "structure": {"cell": {"a": 10.033, "b": 3.199, "c": 10.057, "beta": 108.67}, "sites": [["Ga", "2e", 0.1136, 0.25, 0.3713], ["Hf", "2e", 0.0451, 0.25, 0.8715], ["Hf", "2e", 0.2574, 0.25, 0.1693], ["Hf", "2e", 0.4507, 0.25, 0.737], ["Hf", "2e", 0.6379, 0.25, 0.5469], ["Hf", "2e", 0.6545, 0.25, 0.0509], ["Hf", "2e", 0.8423, 0.25, 0.3661], ["N", "2e", 0.2351, 0.25, 0.7856], ["N", "2e", 0.4502, 0.25, 0.3561], ["N", "2e", 0.8594, 0.25, 0.9779]], "relaxed_in": "r²SCAN", "starting_structure": "a calculated one from the Alexandria database"}, "values": {"plasma_frequency_eV": 2.53, "rms_fermi_velocity_1e5_m_per_s": 2.94, "resistivity_times_mean_free_path_1e-16_ohm_m2": 24.0, "lowest_plasma_frequency_eV": 1.58, "highest_plasma_frequency_eV": 3.25, "resistivity_times_mean_free_path_along_best_axis_1e-16_ohm_m2": 15.5, "resistivity_times_mean_free_path_along_worst_axis_1e-16_ohm_m2": 52.2}, "ground_state": {"method": "r²SCAN", "program": "dft", "energy_above_hull_meV_per_atom": 104, "magnetic_order": "none"}, "notes_on_the_results": {"notes": ["The plasma frequency is 3.25 eV along b, 2.48 at 10° from a and 1.58 at 10° from the normal to the ab plane, with a root mean square of 2.53. On their own k-mesh, these sums have 0.43 states per eV and atom at the Fermi level.", "The resistivity times λ is 15.5 × 10⁻¹⁶ Ω m² along b, 24.1 at 7° from a and 52.2 at 7° from the normal to the ab plane, with a harmonic mean of 24.0."]}, "run_times": {"this_property": ["r²SCAN single point with band energies, 5 runs (20 atoms, 144 k-points): from 24 s (bands at 72 k-points) to 85 s (bands at 320 k-points) on 16 vCPUs (AMD EPYC), summing to 4.9 min.", "BoltzTraP2, band interpolation and Boltzmann transport, 3 runs (20 atoms): from 4 s (9 bands, 72 irreducible k-points) to 4 s (10 bands, 496 irreducible k-points) on 4 vCPUs (Intel Xeon), summing to 12 s.", "Together these used 80 vCPU-minutes."]}}